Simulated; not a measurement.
{"formula": "BaPo", "space_group": "Fm-3m", "property": "effective masses", "method": {"name": "r²SCAN+rVV10 without spin–orbit coupling or phonons, as the bare bands' conductivity masses, averaged over each edge's carriers at 300 K", "program": "The DFT code and BoltzTraP2 26.3.1", "known_error": "Without spin–orbit coupling, masses in compounds of Tl, Pb, Bi, Po or At can be far off, and in our tests on two lead chalcogenides were about four times the measured ones or more."}, "notes": ["The distance to the next band is the least at one k-point, among the states within 0.1 eV of the edge.", "Spin–orbit coupling on its heavy atoms can change the masses markedly.", "Spin–orbit coupling splits a degenerate valence top, and in our tests on nine cubic crystals made the holes' density-of-states mass 1.8 times lighter.", "The remaining notes are on the crystal's structure and ground state.", "Nearly all the compounds of Po from which the hull is built are copies of like elements' compounds, so a missing competing phase is likelier than usual.", "Without spin–orbit coupling, the gap in r²SCAN+rVV10 of a compound of Pb, Bi or Po can be far wider than the real one, as it is in PbTe and Bi₂Te₃.", "With spin–orbit coupling a gap in r²SCAN+rVV10 is usually too narrow, so it needn't be nearer the real one than the gap without."], "values": {"electron_mass_mₑ": 0.37, "electron_density_of_states_mass_mₑ": 0.93, "effective_density_of_conduction_states_at_300_K_per_cm3": 2.3e+19, "conduction_bottom_at": "X", "distance_to_the_next_conduction_band_eV": 2.56, "hole_mass_mₑ": 0.58, "hole_density_of_states_mass_mₑ": 1.4, "effective_density_of_valence_states_at_300_K_per_cm3": 4e+19, "valence_top_at": "Γ", "distance_to_the_next_valence_band_eV": 0.0}, "structure": {"cell": {"a": 7.148}, "sites": [["Ba", "4a", 0, 0, 0], ["Po", "4b", 0.5, 0.5, 0.5]], "relaxed_in": "r²SCAN+rVV10", "starting_structure": "a calculated one from the Materials Cloud three-dimensional crystals database, as copied in the data set Massive Atomic Diversity"}, "ground_state": {"method": "r²SCAN+rVV10", "program": "dft", "energy_above_hull_meV_per_atom": 0, "magnetic_order": "none"}, "notes_on_the_results": {"notes": ["Three bands meet at the valence top."]}, "run_times": {"this_property": ["r²SCAN+rVV10 single point with band energies, 6 runs (2 atoms, 5×5×5 k-mesh): from 4 s (bands at 29 k-points) to 9 s (bands at 320 k-points) on 4 vCPUs (AMD EPYC), summing to 41 s.", "BoltzTraP2, band interpolation and Boltzmann transport (2 atoms, 4 bands, 396 irreducible k-points): 17 s on 4 vCPUs (AMD EPYC).", "Together these used 3.9 vCPU-minutes."]}}